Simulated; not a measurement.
{"formula": "Ag3PS4", "space_group": "Pmn2_1", "property": "core-level binding energy in X-ray photoemission", "of": {"line": "S 2p3/2"}, "method": {"name": "HSE06 without the valence electrons' spin–orbit coupling, with a core electron taken out of one atom in a supercell of 32 atoms, and the valence electrons relaxed (ΔSCF)", "program": "dft", "known_error": "In our tests without moments, this calculation in HSE06 missed 25 measured lines of B to Ti by 0.45 eV on average, mostly on the low side."}, "notes": ["The hole leaves the supercell charged. The DFT code adds 0.37 eV for its periodic images, with the electrons' permittivity of 6.4 to 6.6 that it gives in r²SCAN.", "Counted from the valence band's top, an energy tells as much of that top as of the atom's charge, and a spectrum that is counted from the Fermi level would lie higher.", "The sites of S are numbered as the structure lists them, and a value without a site is the mean over its atoms.", "The energies are the calculation's own, with no measured line to set their scale. In the supercell, the DFT code's search for a lower state of the electrons was off. Satellites, vibrations and surfaces are left out.", "The remaining notes are on the crystal's structure and ground state.", "r²SCAN puts Cu's and Ag's filled d levels too high, so such a compound's gap is typically 0.6 to 1.1 eV too narrow, and can close."], "values": {"binding_energy_from_the_valence_band_top_eV": 161.14, "binding_energy_from_the_valence_band_top_by_site_eV": {"S1": 161.18, "S2": 161.02, "S3": 161.19}, "counted_from": "the valence band's top"}, "structure": {"cell": {"a": 7.638, "b": 6.907, "c": 6.51}, "sites": [["Ag", "2a", 0, 0.1479, 0], ["Ag", "4b", 0.2234, 0.2996, 0.4452], ["P", "2a", 0, 0.8054, 0.4688], ["S", "2a", 0, 0.0763, 0.6011], ["S", "2a", 0, 0.8084, 0.1543], ["S", "4b", 0.2202, 0.6568, 0.567]], "relaxed_in": "r²SCAN", "starting_structure": "a measured one from the Crystallography Open Database"}, "ground_state": {"method": "r²SCAN", "program": "dft", "energy_above_hull_meV_per_atom": 0, "magnetic_order": "none"}, "notes_on_the_results": {"notes": ["The same calculation in plain r²SCAN gives a mean of 163.63 eV. Part of that difference is the core's own, and alike in all of the element's crystals."]}, "run_times": {"this_property": ["HSE06 single point (16 atoms, 32 k-points): 76 s on 16 vCPUs (AMD EPYC).", "r²SCAN DFPT permittivity and Born charges with their ground state (16 atoms, 54 k-points, 360-point k-mesh for the field's response in a reduced basis): 10 min on 16 vCPUs (Intel Xeon).", "pydefect, image-charge correction: 2 s on 4 vCPUs (AMD EPYC).", "HSE06 ΔSCF core-level binding energy from a ground state and a spin-polarised core-hole run, 3 runs (32 atoms, 16 k-points): 6.5 to 14 min each on 32 vCPUs (AMD EPYC), summing to 28 min.", "r²SCAN single point (16 atoms, 32 k-points): 7 s on 4 vCPUs (AMD EPYC).", "r²SCAN ΔSCF core-level binding energy from a ground state and a spin-polarised core-hole run, 3 runs (32 atoms, 16 k-points): 27 s to 2.2 min each on 16 vCPUs, summing to 3.9 min.", "Together these used 19 vCPU-hours."]}}